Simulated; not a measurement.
{"formula": "NaBiPd2F8", "space_group": "I422", "property": "effective masses", "method": {"name": "r²SCAN without spin–orbit coupling or phonons, as the bare bands' conductivity masses, averaged over each edge's carriers at 300 K", "program": "The DFT code and BoltzTraP2 26.3.1"}, "notes": ["A carrier's mass is the harmonic mean over directions.", "The distance to the next band is the least at one k-point, among the states within 0.1 eV of the edge.", "Spin–orbit coupling on its heavy atoms can change the masses markedly.", "Coordinates of k are in the reciprocal axes of the conventional cell.", "The remaining notes are on the crystal's structure and ground state.", "Without spin–orbit coupling, the gap in r²SCAN of a compound of Pb, Bi or Po can be far wider than the real one, as it is in PbTe and Bi₂Te₃.", "With spin–orbit coupling a gap in r²SCAN is usually too narrow, so it needn't be nearer the real one than the gap without."], "caution": "Some of these results are doubtful; see the notes after them.", "structure": {"cell": {"a": 5.578, "c": 10.611}, "sites": [["Na", "2a", 0, 0, 0], ["Bi", "2b", 0, 0, 0.5], ["Pd", "4d", 0, 0.5, 0.25], ["F", "16k", 0.1718, 0.3196, 0.6158]], "relaxed_in": "r²SCAN", "starting_structure": "a calculated one, made by putting other elements into a structure from the Materials Project or the Crystallography Open Database and relaxing it with the learned potential PET-OMat"}, "values": {"electron_mass_mₑ": 1.6, "electron_masses_by_direction_mₑ": {"in the ab plane": 2.6, "along c": 0.92}, "electron_density_of_states_mass_mₑ": 2.8, "effective_density_of_conduction_states_at_300_K_per_cm3": 1.2e+20, "conduction_bottom_at": "Γ", "distance_to_the_next_conduction_band_eV": 0.0, "hole_mass_mₑ": 10, "hole_masses_by_direction_mₑ": {"in the ab plane": 17, "along c": 5.8}, "hole_density_of_states_mass_mₑ": 14, "effective_density_of_valence_states_at_300_K_per_cm3": 1.3e+21, "valence_top_at": "zone-boundary point k = (0.5, 0.5, 0)", "distance_to_the_next_valence_band_eV": 0.0}, "ground_state": {"method": "r²SCAN", "program": "dft", "energy_above_hull_meV_per_atom": 16, "magnetic_order": "none"}, "notes_on_the_results": {"notes": ["Two bands meet at the conduction bottom, to within 5 meV.", "The gap of these bands, 1.32 eV, is well under HSE06's with spin–orbit coupling, 2.95, so their edges may be other states than the real ones, or have other shapes."], "on_the_method": {"known_error": "We have no test on bands as narrow as its holes', whose masses depend strongly on the functional, and whose real carriers often hop as small polarons."}}, "run_times": {"this_property": ["r²SCAN single point with band energies, 2 runs (12 atoms, 75 k-points): 24 s (bands at 46 k-points) and 24 s (bands at 79 k-points) on 4 vCPUs (Intel Xeon).", "r²SCAN single point with band energies, 3 runs (12 atoms, 75 k-points): from 8 s (bands at 174 k-points) to 27 s (bands at 320 k-points) on 16 vCPUs, summing to 56 s.", "BoltzTraP2, band interpolation and Boltzmann transport (12 atoms, 5 bands, 259 irreducible k-points): 7 s on 4 vCPUs (Intel Xeon).", "Together these used 19 vCPU-minutes."]}}